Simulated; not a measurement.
{"formula": "Na4AuTl", "space_group": "Fmmm", "property": "surface energy and work function", "of": {"face": "(0 0 1)", "terminations": ["half a plane of Na, with Na at 1.56 Å beneath it as cut", "half a plane of Na, with Tl at 1.68 Å beneath it as cut"]}, "method": {"name": "r²SCAN on a slab", "program": "dft", "known_error": "In our r²SCAN tests, work functions were 0.2 eV too low on average and up to 0.7 (37 faces of 16 crystals), and five elements' mean surface energies within 21% of measurement; compounds' are untested."}, "notes": ["The surface stress is rough: in our test on one face of a metal, it went from 0.8 to 1.9 N/m with the mesh and the thickness.", "The cut leaves half of one plane on each side, and a face that ends in a whole plane can have very different values.", "The cut breaks 18.5 Na–Na (3.19 to 3.64 Å), 14.8 Na–Tl (3.25 to 3.69 Å) and 7.4 Na–Au (3.06 Å) bonds per nm², for the two new faces together.", "The slab's two sides differ, so its energy and stress are their means, and any pair of numbers is in the order of the terminations.", "The slab is bare and stoichiometric. A learned potential (PET-OMat) chose its cut and starting positions, from which r²SCAN relaxed it, with its middle held. A reconstruction may have been missed, and no other thickness was tried.", "The values leave out spin–orbit coupling."], "structure": {"cell": {"a": 5.485, "b": 9.877, "c": 23.288}, "sites": [["Na", "8h", 0, 0.164, 0], ["Na", "8i", 0, 0, 0.2949], ["Na", "16m", 0, 0.1676, 0.138], ["Au", "8f", 0.25, 0.25, 0.25], ["Tl", "8i", 0, 0, 0.4343]], "relaxed_in": "r²SCAN", "starting_structure": "a calculated one from the Materials Project", "slab": {"atoms": 24, "thickness_A": 11.6, "surface_cell": {"a": 5.65, "b": 9.6, "gamma": 91.9}}}, "values": {"mean_surface_energy_J_per_m2": 0.42, "work_function_eV": [2.62, 2.49], "mean_tensile_surface_stress_averaged_over_directions_N_per_m": 0.4, "outer_atoms_move_out_from_slab_middle_A": [{"Na": -0.06}, {"Na": -0.11}]}, "ground_state": {"method": "r²SCAN", "program": "dft", "energy_above_hull_meV_per_atom": 1, "magnetic_order": "none"}, "notes_on_the_results": {"notes": ["Another cut of this face gives 0.4 J/m², as the mean of its two sides.", "Another cut of this face gives 0.48 J/m²."]}, "run_times": {"this_property": ["The learned potential PET-OMat, first guess at the structure, which DFT may not use (12 atoms): 15 s on 4 vCPUs (AMD EPYC).", "The learned potential PET-OMat, screening and relaxations of candidate slabs, 3 runs (at most 112 atoms): from 37 s (1 face) to 7.2 min (13 faces) on 16 vCPUs, summing to 9.3 min.", "r²SCAN relaxation in a fixed cell, 7 runs (cell with vacuum): from 13 s (12 atoms, 49 k-points, 4 steps) to 10 min (72 atoms, 16 k-points, 5 steps) on 16 vCPUs, summing to 14 min.", "r²SCAN single point, 11 runs: from 13 s (12 atoms, 100 k-points, cell with vacuum) to 3.6 min (72 atoms, 25 k-points, cell with vacuum) on 16 vCPUs, summing to 12 min.", "r²SCAN single point (12 atoms, 100 k-points, cell with vacuum): 35 s on 4 vCPUs (AMD EPYC).", "Together these used 9.5 vCPU-hours.", "These runs were for 7 cuts of its faces together."]}}